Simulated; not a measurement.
{"material": "amorphous Ta₅₆Ge₃₃Ti₁₁ oxide", "family": "optical oxide films and glasses", "design": {"base": "Ta", "second": "Ge", "second_percent": 33, "third": "Ti", "third_percent": 11, "fourth": null, "fourth_percent": 0}, "nominal_atomic_percent": {"Ge": 10.06, "O": 69.51, "Ta": 17.07, "Ti": 3.35}, "method": "One cell of this glass, which learned potentials quenched from the melt and DFT then relaxed. One cell's values scatter about the glass's. Springs kept the hot anions from pairing. So fast a quench leaves more disorder than a real glass has, and the composition may really crystallise or unmix. VASP then calculated the cells in r²SCAN+rVV10 at one k-point, without spin. A cell counts as relaxed if no force is over 0.15 eV/Å. A learned potential proposes how the ions follow a strain or a field, and directions in which it slides are pinned. That can leave one cell's modulus a fifth too high. The moduli are Voigt's averages, an upper bound. Neighbours are counted within 1.32 times the cation's usual distance to its three nearest anions, and their means are over the cations. The mean bond length averages each kind of bond's median. The formation energy is from the elements' crystals and molecules, whose runs had their own cutoff and k-meshes, with no correction. The electrons' responses are plain r²SCAN's. The spectrum is of independent electrons on a finer mesh, with the empty bands raised by HSE06's shift. Tauc's line is fitted where α is 30,000 to 200,000 per cm, and no gap is given where it ends well below the cells' lowest transitions. The index is at 633 nm, from ε∞ in a finite field, with that spectrum's dispersion.", "check_against_measurements": {"summary": "Against measurements on dense films and bulk glasses of oxides and oxynitrides, this method's mean error, and its root-mean-square error in a change, were: density 1% low and 5% (45 cases); Young's modulus 18% low and 21% (29 cases); index 1% high and 3% (34 cases); dielectric constant κ 3% low and 37% (76 cases); Tauc gap 13% low and 23% (31 cases, and 1 with no value). Over amorphous materials of all sorts, they were 1% high and 2% for 50 bond lengths, and 1% high and 13% for 53 coordination numbers. No formation energy or thermal conductivity was compared.", "properties": {"density": {"bar": "met", "least_change_taken_as_resolved": "12%"}, "Young's modulus": {"bar": "missed, with an error in a change of 21% (23% among films), against a bar of 11% and 64% for predicting no change", "least_change_taken_as_resolved": "26%"}, "refractive index": {"bar": "missed, with an error in a change of 4.1% among films, against a bar of 3.5% and 19% for predicting no change", "least_change_taken_as_resolved": "7%"}, "dielectric constant κ": {"bar": "missed, with an error in a change of 37% (45% among films), against a bar of 15% and 90% for predicting no change", "least_change_taken_as_resolved": "57%"}, "Tauc gap": {"bar": "missed, with an error in a change of 23%, against a bar of 9% and 39% for predicting no change", "least_change_taken_as_resolved": "26%"}, "mean bond length": {"bar": "missed, with an error in a change of 2.7% among films, against a bar of 2% and 22% for predicting no change", "least_change_taken_as_resolved": "4%"}, "mean coordination number": {"bar": "missed, with an error in a change of 13% (15% among films), against a bar of 10% and 69% for predicting no change", "least_change_taken_as_resolved": "17%"}}}, "atoms_in_the_cell": {"Ge": 10, "O": 68, "Ta": 16, "Ti": 4}, "density_g_per_cm3": 5.915, "youngs_modulus_gpa": 97.435, "mean_coordination": 5.133, "mean_bond_length_angstrom": 1.885, "formation_energy_ev_per_atom": -2.661, "static_dielectric_constant": 13.569, "refractive_index": 1.989, "tauc_gap_ev": 4.737, "bulk_modulus_gpa": 69.683, "shear_modulus_gpa": 38.452, "electronic_dielectric_constant": 3.811, "hse06_gap_between_levels_at_gamma_ev": 4.578, "failures": [], "structure_from_the_learned_potential": {"cubic_cell_side_angstrom": 11.138, "positions_angstrom": {"Ge": [[4.631, 9.79, 4.636], [7.466, 11.024, 9.084], [2.137, 2.235, 2.947], [1.693, 10.356, 7.392], [0.883, 9.581, 0.381], [3.253, 0.669, 0.604], [8.861, 9.549, 0.051], [1.172, 4.944, 1.583], [8.634, 8.588, 7.343], [8.875, 10.298, 3.236]], "O": [[8.47, 10.994, 4.879], [4.364, 8.195, 5.334], [6.649, 6.388, 8.552], [10.581, 1.261, 11.012], [4.766, 4.909, 0.946], [8.266, 4.961, 4.753], [9.058, 0.81, 2.494], [0.961, 10.657, 5.785], [5.963, 0.637, 8.473], [2.314, 2.607, 4.627], [2.201, 5.538, 0.323], [8.594, 7.859, 10.896], [4.42, 6.63, 2.941], [0.718, 5.859, 9.127], [9.34, 10.344, 9.624], [11.007, 3.937, 0.959], [1.855, 3.383, 9.984], [0.294, 6.699, 6.678], [11.003, 4.445, 5.086], [3.832, 2.187, 11.117], [4.518, 4.258, 4.56], [10.38, 9.834, 0.943], [5.698, 8.169, 0.888], [5.45, 9.648, 3.111], [8.007, 9.751, 1.69], [4.245, 4.645, 9.426], [1.573, 9.232, 2.0], [9.035, 4.927, 9.476], [1.466, 7.999, 4.551], [1.673, 3.826, 7.211], [4.151, 5.382, 6.815], [5.377, 10.97, 5.661], [1.67, 8.665, 7.742], [6.693, 3.625, 8.98], [6.274, 3.96, 6.559], [7.847, 7.492, 6.276], [9.53, 0.658, 7.434], [8.843, 3.409, 6.872], [3.02, 10.35, 4.269], [6.142, 6.142, 4.934], [1.843, 11.002, 11.071], [7.406, 9.673, 7.924], [10.514, 2.784, 8.887], [10.085, 9.283, 6.683], [0.761, 5.954, 2.872], [8.175, 8.758, 3.881], [0.757, 0.149, 8.538], [8.351, 2.667, 0.866], [6.988, 5.8, 0.039], [4.503, 10.622, 0.394], [6.368, 0.79, 2.013], [6.393, 3.738, 2.743], [2.43, 5.566, 5.018], [9.392, 3.217, 3.068], [2.431, 3.671, 1.963], [7.124, 10.318, 10.703], [8.312, 1.473, 9.393], [0.679, 8.446, 10.204], [3.323, 10.905, 7.545], [7.549, 2.453, 4.574], [9.936, 6.908, 4.349], [3.177, 0.979, 2.34], [10.607, 10.119, 3.81], [9.477, 7.528, 8.528], [7.271, 6.506, 2.691], [10.516, 1.739, 5.2], [0.552, 1.652, 2.54], [4.121, 2.435, 6.795]], "Ta": [[1.344, 9.627, 3.831], [8.518, 3.281, 8.672], [5.577, 4.935, 8.081], [0.3, 7.518, 8.456], [6.488, 4.12, 4.703], [4.239, 6.386, 4.746], [3.461, 4.086, 11.041], [6.004, 10.067, 1.354], [10.065, 11.099, 5.836], [3.066, 3.759, 5.952], [7.492, 2.222, 2.474], [9.53, 3.305, 4.968], [8.062, 7.011, 4.439], [10.231, 2.256, 1.41], [5.881, 6.402, 1.483], [0.493, 6.237, 4.846]], "Ti": [[10.362, 0.825, 9.202], [8.033, 6.433, 9.887], [4.777, 0.717, 7.139], [0.793, 4.012, 8.809]]}}, "structure_relaxed_by_dft": {"cubic_cell_side_angstrom": 11.122, "positions_angstrom": {"Ge": [[4.608, 9.836, 4.548], [7.642, 11.008, 8.927], [2.181, 2.192, 2.925], [1.703, 10.38, 7.338], [0.879, 9.583, 0.383], [3.267, 0.671, 0.519], [8.842, 9.548, 0.055], [1.173, 4.915, 1.579], [8.601, 8.454, 7.395], [8.825, 10.256, 3.266]], "O": [[8.427, 11.005, 4.903], [4.371, 8.245, 5.282], [6.65, 6.4, 8.604], [10.643, 1.242, 11.015], [4.734, 4.939, 0.883], [8.268, 4.942, 4.728], [9.034, 0.773, 2.502], [0.893, 10.612, 5.754], [6.137, 0.655, 8.296], [2.357, 2.597, 4.604], [2.165, 5.533, 0.299], [8.589, 7.845, 10.896], [4.427, 6.634, 2.928], [0.765, 5.844, 9.083], [9.392, 10.316, 9.607], [10.991, 3.877, 1.01], [1.789, 3.363, 9.984], [0.313, 6.731, 6.651], [10.966, 4.456, 5.12], [3.833, 2.202, 11.022], [4.516, 4.269, 4.53], [10.36, 9.837, 0.951], [5.703, 8.153, 0.819], [5.385, 9.661, 3.007], [7.984, 9.687, 1.717], [4.173, 4.666, 9.341], [1.563, 9.28, 2.003], [9.07, 4.881, 9.554], [1.504, 7.989, 4.506], [1.709, 3.816, 7.206], [4.159, 5.416, 6.772], [5.376, 11.021, 5.563], [1.683, 8.698, 7.745], [6.633, 3.616, 8.988], [6.297, 4.027, 6.553], [7.885, 7.332, 6.308], [9.1, 0.511, 7.517], [8.783, 3.438, 6.911], [2.978, 10.41, 4.277], [6.126, 6.156, 4.913], [1.857, 10.974, 10.971], [7.355, 9.454, 8.052], [10.491, 2.751, 8.788], [10.039, 9.234, 6.758], [0.749, 5.922, 2.867], [8.05, 8.774, 3.968], [0.642, 0.233, 8.337], [8.396, 2.672, 0.903], [7.036, 5.724, 0.103], [4.534, 10.633, 0.258], [6.365, 0.796, 1.974], [6.402, 3.752, 2.717], [2.425, 5.552, 4.998], [9.425, 3.128, 3.138], [2.435, 3.639, 1.934], [7.185, 10.364, 10.662], [8.355, 1.525, 9.549], [0.669, 8.425, 10.203], [3.331, 10.948, 7.506], [7.509, 2.455, 4.581], [9.926, 6.936, 4.31], [3.235, 0.968, 2.266], [10.521, 10.049, 3.868], [9.493, 7.415, 8.557], [7.256, 6.506, 2.686], [10.459, 1.733, 5.457], [0.585, 1.56, 2.596], [4.181, 2.463, 6.778]], "Ta": [[1.301, 9.651, 3.848], [8.471, 3.285, 8.73], [5.579, 4.965, 8.075], [0.321, 7.519, 8.454], [6.468, 4.138, 4.684], [4.217, 6.42, 4.746], [3.431, 4.09, 10.971], [6.018, 10.077, 1.256], [9.956, 11.058, 5.943], [3.093, 3.764, 5.934], [7.488, 2.216, 2.487], [9.497, 3.308, 5.047], [8.042, 6.995, 4.433], [10.239, 2.198, 1.468], [5.863, 6.407, 1.469], [0.496, 6.25, 4.829]], "Ti": [[10.334, 0.879, 9.244], [8.041, 6.399, 9.937], [4.831, 0.736, 7.086], [0.775, 4.003, 8.766]]}}, "run_times": ["melt and quench on the learned potential PET-MAD-S 1.6 (with VASP's single points, to correct its pressure), 6 runs (98 to 102 atoms): 4,391 to 10,381 s each on 4 vCPUs (Intel Xeon).", "r²SCAN+rVV10 relaxation in VASP, 6 runs (98 to 102 atoms): 926 to 2,606 s each on 16 vCPUs (AMD EPYC, Intel Xeon).", "r²SCAN response to a field in VASP, 4 runs (98 to 102 atoms): 1,847 to 2,733 s each on 16 vCPUs (AMD EPYC, Intel Xeon).", "r²SCAN+rVV10 force constants in VASP, 4 runs (98 to 102 atoms): 596 to 1,988 s each on 16 vCPUs (AMD EPYC, Intel Xeon).", "r²SCAN+rVV10 elastic constants in VASP, 6 runs (98 to 102 atoms): 1,687 to 3,033 s each on 16 vCPUs (AMD EPYC, Intel Xeon).", "HSE06 levels in VASP, 4 runs (98 to 102 atoms): 312 to 352 s each on 16 vCPUs (AMD EPYC, Intel Xeon).", "r²SCAN optical spectrum in VASP, 4 runs (98 to 102 atoms): 500 to 802 s each on 16 vCPUs (AMD EPYC).", "r²SCAN response to a field in VASP (again, by damped steps, as the Born charges had missed their sum rule), 2 runs (98 to 102 atoms): 2,469 to 2,492 s each on 16 vCPUs (Intel Xeon)."]}